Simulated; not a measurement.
{"formula": "Ti6PdSe2", "space_group": "P-62m", "property": "electric field gradients and quadrupole couplings", "method": {"name": "r²SCAN", "program": "dft", "known_error": "In our tests on 74 crystals, 83 quadrupole couplings of various elements lay typically 10% from the measured ones, and within 25% four times in five, though small ones can be far off."}, "notes": ["The gradients are for atoms at rest. Vzz is the tensor's principal value of largest size. A coupling is the size of eQVzz/h, for the isotope's tabulated quadrupole moment Q (Stone, IAEA, INDC(NDS)-0833, 2021). A site's number counts its element's sites in the structure's order."], "caution": "Some of these results are doubtful; see the notes after them.", "values": {"sites": {"Ti1": {"Vzz_1e21_V_per_m2": -6.01, "asymmetry": 0.53, "Vzz_axis": "at right angles to c (towards a neighbouring Pd)", "isotope": "49Ti", "quadrupole_coupling_size_MHz": 35.9, "highest_NQR_line_MHz": 7.46}, "Ti2": {"Vzz_1e21_V_per_m2": 2.94, "asymmetry": 0.91, "Vzz_axis": "at right angles to c", "isotope": "49Ti", "quadrupole_coupling_size_MHz": 17.5, "highest_NQR_line_MHz": 3.43}, "Pd": {"Vzz_1e21_V_per_m2": null}, "Se": {"Vzz_1e21_V_per_m2": -2.38, "asymmetry": 0.0}}}, "structure": {"cell": {"a": 6.975, "c": 3.465}, "sites": [["Ti", "3f", 0.4172, 0, 0], ["Ti", "3g", 0.7392, 0, 0.5], ["Pd", "1a", 0, 0, 0], ["Se", "2d", "1/3", "2/3", 0.5]], "relaxed_in": "r²SCAN", "starting_structure": "a calculated one from the Open Quantum Materials Database"}, "ground_state": {"method": "r²SCAN", "program": "dft", "energy_above_hull_meV_per_atom": 76, "magnetic_order": "none"}, "notes_on_the_results": {"notes": ["In 10²¹ V/m², Vzz comes out as +10.0 (asymmetry 0.00) at Pd. That isn't given as a value, since it's what is left of large parts that cancel, on which our codes have disagreed.", "At Se, a coarser mesh of k-points may change the gradient by up to a quarter, or by 0.04 × 10²¹ V/m² where it is small.", "Where the asymmetry is near 1, Vzz's sign and axis say little."]}, "run_times": {"this_property": ["r²SCAN single point with electric field gradients (9 atoms, 3,456 k-points): 23 s on 16 vCPUs (AMD EPYC).", "r²SCAN single point with electric field gradients (9 atoms, 1,458 k-points): 36 s on 4 vCPUs (AMD EPYC).", "Together these used 8.5 vCPU-minutes."]}}